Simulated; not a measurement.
{"formula": "Sr2VO4", "space_group": "Pna2_1", "property": "magnetic ground state among collinear orders", "method": {"name": "r²SCAN+U (U = 1 eV on V)", "program": "dft", "known_error": "On oxides and halides with a U in our tests, it told rightly whether a magnet has a net moment or is an antiferromagnet in 158 of 184, missed measured ordered moments by 0.3 μB on average, and gave an order to 10 of 11 that really have none. Its competing phases and elements may have used one too. Put on one zero, their energies agreed within 0.13 meV per atom in nine of ten, but about one magnetic run in fifty ended in another state."}, "notes": ["The moments are spins alone, and a site's is that within a sphere whose radius is about 0.4 of its atom's shortest bond.", "A label such as V1 counts that element's sites, in the structure's order.", "A U can give moments to a compound with one d electron that really has none, as it does the metal SrVO₃, and VO₂, whose ions really pair."], "caution": "Some of these results are doubtful; see the notes after them.", "values": {"magnetic_order": "antiferromagnetic", "kind_of_order_is_decided_in_this_method": true, "net_moment_μB_per_formula_unit": 0.0, "site_moments_μB": {"V1": [0.7, -0.7], "V2": [0.72, -0.72]}, "list_of_orders": [{"order": "the ground state's order (spins opposed in none of the V1–V2 pairs at 4.00 Å, half at 4.94 Å and none of the V1–V1 pairs at 5.75 Å)", "energy_meV_per_magnetic_atom": -2.0}, {"order": "spins opposed in none of the V1–V2 pairs at 4.00 Å, half at 4.94 Å and all of the V1–V1 pairs at 5.75 Å", "energy_meV_per_magnetic_atom": -1.6}, {"order": "spins opposed in half of the V1–V2 pairs at 4.00 Å, half at 4.94 Å and half of the V1–V1 pairs at 5.75 Å", "energy_meV_per_magnetic_atom": -1.4}, {"order": "spins opposed in all of the V1–V2 pairs at 4.00 Å, all at 4.94 Å and none of the V1–V1 pairs at 5.75 Å", "energy_meV_per_magnetic_atom": -0.9}, {"order": "parallel spins", "energy_meV_per_magnetic_atom": 0}]}, "structure": {"cell": {"a": 14.03, "b": 5.805, "c": 10.136}, "sites": [["Sr", "4a", 0.0493, 0.2311, 0], ["Sr", "4a", 0.1205, 0.1903, 0.3569], ["Sr", "4a", 0.1301, 0.7292, 0.778], ["Sr", "4a", 0.2049, 0.6919, 0.1333], ["V", "4a", 0.0283, 0.2754, 0.6471], ["V", "4a", 0.2227, 0.6974, 0.4886], ["O", "4a", 0.0273, 0.4695, 0.2174], ["O", "4a", 0.012, 0.0647, 0.7693], ["O", "4a", 0.046, 0.7837, 0.0047], ["O", "4a", 0.1384, 0.3854, 0.5845], ["O", "4a", 0.1222, 0.8641, 0.5362], ["O", "4a", 0.2089, 0.4501, 0.9251], ["O", "4a", 0.1992, 1.14, 0.1315], ["O", "4a", 0.2426, 0.5074, 0.3535]], "relaxed_in": "r²SCAN+U (U = 1 eV on V)", "starting_structure": "a calculated one from the Materials Project"}, "ground_state": {"method": "r²SCAN+U", "program": "dft", "energy_above_hull_meV_per_atom": 8}, "notes_on_the_results": {"notes": ["By their coarse meshes of k-points, the list's energies can be several meV off.", "The crystal's relaxation moved far from the starting structure.", "Another structure of this formula, a measured one (COD 1008477) in space group I4/mmm, lies 8 meV per atom below the crystal.", "Spins are parallel out to 4.61 Å, and opposed in half of the V1–V2 pairs at 4.94 Å and in all at 5.34 Å.", "This is the lowest state found from 46 collinear starts. The list's distances and energies, per V, are from rougher runs with fewer k-points, on the structure relaxed from parallel spins. With the full k-points, and relaxed only where that promised a gain, this state lies 2.0 meV per V below parallel spins. Relaxing this order promised next to no gain, so its structure is the one to which the parallel start relaxed. The list leaves out further states, from −1.2 up.", "The electrons with a U may settle in several states, and this is the lowest that a search found in this cell."]}}